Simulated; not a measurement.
{"formula": "Hf2Cr3Si", "space_group": "R-3m", "property": "Bader charges", "method": {"name": "r²SCAN, with Bader's analysis of the density", "program": "our DFT code", "known_error": "In our tests on over 100 crystals, our DFT code's and VASP's mean charges of an element differed by 0.01 e in the median, and by about 0.3 e at most, in perchlorates, where our DFT code's match a calculation with all the electrons."}, "notes": ["Sites are numbered by element in the order of the structure's list, and are given only where an element's atoms differ by 0.05 e or more.", "A range is over the atoms of one site, which the magnetic order or its distortion makes unlike.", "A Bader charge is not an oxidation state: in a salt it's usually smaller, and in an alloy it also counts how the atoms share the space.", "Our own script averages the atoms' charges, and gives any maximum of the density on a bond between two like atoms of a non-metal or metalloid to those atoms.", "Electrons between the atoms, as in an electride, count as an atom's unless the density has a maximum there.", "The values leave out spin–orbit coupling.", "The remaining notes are on the crystal's structure and ground state.", "r²SCAN puts the magnetic metals Cr, Fe and Co too low in energy beside many of their compounds, so one that has been made can seem unstable, most of all where that element is among its competing phases.", "r²SCAN can give a metal moments that are too large, or that the real one lacks, and can choose the wrong order."], "caution": "The crystal's structure or ground state is in some doubt; see the notes after the results.", "structure": {"cell": {"a": 4.974, "c": 12.483}, "sites": [["Hf", "6c", 0, 0, 0.3781], ["Cr", "9d", 0.5, 0, 0.5], ["Si", "3a", 0, 0, 0]], "relaxed_in": "r²SCAN", "starting_structure": "a calculated one from the Alexandria database"}, "values": {"mean_charges_e": {"Hf": 1.2, "Cr": -0.35, "Si": -1.35}, "charges_of_unlike_sites_e": {"Cr": {"from": -0.37, "to": -0.31}}, "mean_basin_volumes_Å3": {"Hf": 14.5, "Cr": 14.1, "Si": 17.9}}, "ground_state": {"method": "r²SCAN", "program": "our DFT code", "energy_above_hull_meV_per_atom": 202, "magnetic_order": "antiferromagnetic"}, "notes_on_the_results": {"notes": ["The remaining notes are on the crystal's structure and ground state.", "Another structure of this formula, one from the Materials Project in space group P6_3/mmc, lies 31 meV per atom below the crystal.", "In its magnetic order, a distortion strains the crystal by up to 0.4%, which is averaged out in the structure that is given."]}, "run_times": {"this_property": ["Our DFT code, r²SCAN single point with Bader charges (12 atoms, 512 k-points, spin-polarised): 70 s on 16 vCPUs (Intel Xeon)."]}}